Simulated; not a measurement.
{"formula": "Fr2Li2CoO4", "space_group": "P-1", "property": "magnetic ground state among collinear orders", "method": {"name": "r²SCAN+U (U = 2.3 eV on Co)", "program": "dft", "known_error": "On oxides and halides with a U in our tests, it told rightly whether a magnet has a net moment or is an antiferromagnet in 158 of 184, missed measured ordered moments by 0.3 μB on average, and gave an order to 10 of 11 that really have none."}, "notes": ["The moments are spins alone, and a site's is that within a sphere whose radius is about 0.4 of its atom's shortest bond.", "A label such as O1 counts that element's sites, in the structure's order.", "The values with spin–orbit coupling rest on a further run, with no atom moved and the spins started along c. All the others leave it out.", "Nearly all the compounds of Fr from which the hull is built are copies of like elements' compounds, so a missing competing phase is likelier than usual.", "In our tests on oxides, the gap in r²SCAN with a U missed measured ones by 0.5 eV on average, and was about as often too wide as too narrow."], "caution": "Some of these results are doubtful; see the notes after them.", "structure": {"cell": {"a": 5.758, "b": 5.909, "c": 9.603, "alpha": 84.1, "beta": 75.55, "gamma": 87.29}, "sites": [["Fr", "2i", 0.0089, 0.15, 0.2933], ["Fr", "2i", 0.279, 0.7278, 0.0203], ["Li", "2i", 0.1989, 0.5869, 0.4228], ["Li", "2i", 0.423, 0.1865, 0.4467], ["Co", "2i", 0.3661, 0.3182, 0.7014], ["O", "2i", 0.1414, 0.3568, 0.5945], ["O", "2i", 0.2457, 0.2007, 0.8803], ["O", "2i", 0.3989, 0.861, 0.4058], ["O", "2i", 0.4749, 0.4285, 0.2937]], "relaxed_in": "r²SCAN+U (U = 2.3 eV on Co)", "starting_structure": "a guess, made by putting other elements into another crystal's structure, with its cell estimated from like compounds, by learned potentials and a fit to DFT's volumes"}, "values": {"magnetic_order": "antiferromagnetic", "kind_of_order_is_decided_in_this_method": false, "net_moment_μB_per_formula_unit": 0.0, "site_moments_μB": {"Co": [2.95, -2.95], "O1": [0.32, -0.32], "O2": [0.45, -0.45], "O3": [0.33, -0.33], "O4": [0.38, -0.38]}, "with_spin_orbit": {"sizes_of_spin_moments_μB": {"Co": 2.95, "O": {"from": 0.32, "to": 0.45}}}, "without_it_on_the_same_k_points": {"sizes_of_spin_moments_μB": {"Co": 2.95, "O": {"from": 0.32, "to": 0.45}}}, "list_of_orders": [{"order": "the ground state's order (spins opposed in all of the Co–Co pairs at 4.19 Å, all at 5.56 Å and all at 6.70 Å)", "energy_meV_per_magnetic_atom": -5.6}, {"order": "spins opposed in none of the Co–Co pairs at 4.19 Å, all at 5.56 Å and all at 6.70 Å", "energy_meV_per_magnetic_atom": -5.5}, {"order": "spins opposed in all of the Co–Co pairs at 4.19 Å, all at 5.56 Å and none at 6.70 Å", "energy_meV_per_magnetic_atom": -5.5}, {"order": "spins opposed in none of the Co–Co pairs at 4.19 Å, all at 5.56 Å and none at 6.70 Å", "energy_meV_per_magnetic_atom": -5.0}, {"order": "parallel spins", "energy_meV_per_magnetic_atom": 0}]}, "ground_state": {"method": "r²SCAN+U", "program": "dft", "energy_above_hull_meV_per_atom": 10}, "notes_on_the_results": {"notes": ["By their coarse meshes of k-points, the list's energies can be several meV off.", "Spins are opposed in all of the Co–Co pairs at 4.19 Å and in all at 5.56 Å. The spins form alternating (001) layers, 3.7 to 5.5 Å apart.", "This is the lowest state found from 17 collinear starts. The list's distances and energies, per Co, are from rougher runs with fewer k-points, on the structure relaxed from parallel spins. With the full k-points, and relaxed only where that promised a gain, this state lies 5.6 meV per Co below parallel spins. Relaxing this order promised next to no gain, so its structure is the one to which the parallel start relaxed. The list leaves out further states, from −4.3 up."]}}